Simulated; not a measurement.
{"formula": "Ni5ZnS", "space_group": "P4/mmm", "property": "band gap", "method": {"name": "HSE06, without phonons or spin–orbit coupling", "program": "dft", "known_error": "In our tests HSE06 closed several narrow gaps, of up to 0.3 eV, and an optical one of 0.75 eV. A zero can also be false where the real crystal has a lower symmetry."}, "notes": ["The calculation keeps the crystal's symmetry, so it could miss a gap that needs orbitals or charges to order, or atoms to pair."], "values": {"band_gap_eV": 0.0}, "structure": {"cell": {"a": 3.556, "c": 6.216}, "sites": [["Ni", "1a", 0, 0, 0], ["Ni", "4i", 0, 0.5, 0.2876], ["Zn", "1c", 0.5, 0.5, 0], ["S", "1b", 0, 0, 0.5]], "relaxed_in": "r²SCAN", "starting_structure": "a calculated one from the Alexandria database"}, "ground_state": {"method": "r²SCAN", "program": "dft", "energy_above_hull_meV_per_atom": 59, "band_gap_eV": 0.0, "magnetic_order": "none"}, "run_times": {"this_property": ["HSE06 single point with band energies (7 atoms, 216 k-points, bands at 9 k-points): 21 s on 16 vCPUs (AMD EPYC).", "HSE06 single point (7 atoms, 216 k-points): 14 s on 16 vCPUs (AMD EPYC).", "Together these used 9.3 vCPU-minutes."]}}